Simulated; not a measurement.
{"formula": "Nb6C5", "space_group": "C2/m", "property": "vacancy", "of": {"defect": "C vacancy", "site": ["C", "2a", 0, 0, 0], "charge": 0}, "method": {"name": "r²SCAN supercell, relaxed in a fixed cell", "program": "dft", "known_error": "In 25 pure metals the vacancy's energy was 0.3 eV from the measured one on average and up to 1.1 eV off; no alloy or metallic compound was checked, and of magnetic compounds only two oxides, whose O vacancies were 0.3 and 0.9 eV too high."}, "notes": ["It is in a supercell of 66 atoms that repeats every 9.5 Å.", "In the compound the chemical potential of C is at most its element's, and wherever it is lower, the vacancy costs less by as much.", "An element's sites are numbered in the order in which the structure lists them."], "caution": "The crystal's structure or ground state is in some doubt; see the notes after the results.", "values": {"formation_energy_with_its_atom_put_in_its_element_eV": 1.21, "the_same_with_no_atom_moved_eV": 1.39, "element_as": "graphite (space group P6_3/mmc)", "change_of_net_moment_muB": 0.0}, "structure": {"cell": {"a": 5.491, "b": 9.49, "c": 5.48, "beta": 109.68}, "sites": [["Nb", "4i", 0.2356, 0, 0.7646], ["Nb", "8j", 0.2405, 0.1766, 0.2466], ["C", "2a", 0, 0, 0], ["C", "4g", 0, 0.333, 0], ["C", "4h", 0, 0.1648, 0.5]], "relaxed_in": "r²SCAN", "starting_structure": "a measured one from the Crystallography Open Database"}, "ground_state": {"method": "r²SCAN", "program": "dft", "energy_above_hull_meV_per_atom": 0, "magnetic_order": "none"}, "notes_on_the_results": {"notes": ["Of the sites that DFT relaxed, the cheapest is C1.", "Relaxing moves the nearest atoms: 6 Nb by 0.05 Å outwards on average.", "A learned potential (PET-OMat) gave DFT its first guesses, and found no other low minimum by pushing the atoms around this vacancy. Also relaxed: C3, 0.10 eV higher (its largest move is Nb's 0.06 Å); C2, 0.17 eV higher (its largest move is Nb's 0.06 Å).", "The remaining notes are on the crystal's structure and ground state.", "Learned potentials relaxed some other structures of this formula and put them higher, and DFT didn't calculate them, so one may still be lower."]}, "run_times": {"this_property": ["The learned potential PET-OMat, relaxations of a supercell with a vacancy (65 atoms, 3 defect positions): 35 s on 16 vCPUs (Intel Xeon).", "r²SCAN relaxation in a fixed cell, 4 runs (3×3×3 k-mesh): from 90 s (66 atoms, 4 steps) to 5.0 min (65 atoms, 6 steps) on 16 vCPUs (AMD EPYC), summing to 12 min.", "r²SCAN single point, 12 runs: from 14 s (11 atoms, 1,080 k-points) to 3.6 min (65 atoms, 180 k-points) on 16 vCPUs, summing to 20 min.", "r²SCAN single point (11 atoms, 162 k-points): 10 s on 4 vCPUs (AMD EPYC).", "Together these used 8.5 vCPU-hours.", "Its runs, timed or not, include those on the perfect crystal, but not any shared ones behind its element's energy."]}}